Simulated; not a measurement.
{"material": "amorphous Si₅₇C₄₃ at 2.589 g/cm³", "nominal_atomic_percent": {"C": 43.0, "Si": 57.0}, "how_its_cells_were_made": "Learned potentials (NEPs) cooled 6 melts of about 100 atoms (starting temperature 3400 to 3700 K) at 29 to 520 K/ps, at the stated density. Of several coolings of each, the amorphous one of lowest energy was annealed by the learned potential PET-MAD. The amorphous ones were 6 from the NEP fitted to PBEsol. VASP, in r²SCAN+rVV10 without spin, then relaxed each glass's atoms at 0 K. Springs hindered gas molecules from forming while it was hot. The density is an input. So fast a quench leaves far more dangling bonds than a real film has, and the composition may really crystallise or unmix.", "cell": "Number 6 of 6. One cell's values scatter about the glass's.", "atoms_in_the_cell": {"C": 43, "Si": 57}, "structure": {"method": "A learned potential's quench, last relaxed in r²SCAN+rVV10 by our DFT code.", "cubic_cell_side_angstrom": 11.074, "positions_angstrom": {"C": [[4.95, 10.55, 0.81], [9.86, 9.85, 10.36], [2.97, 0.22, 5.86], [3.85, 9.82, 9.07], [10.63, 8.47, 2.2], [9.52, 8.48, 5.2], [1.21, 0.6, 9.55], [9.27, 1.29, 9.04], [4.25, 7.59, 0.68], [10.95, 0.55, 1.41], [5.73, 0.06, 3.73], [7.24, 8.47, 6.81], [0.02, 10.2, 7.18], [6.9, 2.79, 7.84], [6.64, 2.68, 4.71], [6.52, 7.62, 3.95], [6.92, 10.27, 9.39], [1.54, 8.6, 4.94], [5.59, 0.24, 6.94], [7.76, 0.98, 0.81], [10.08, 7.53, 8.5], [5.79, 7.28, 9.06], [3.65, 2.29, 3.86], [9.23, 3.16, 6.29], [1.65, 7.23, 7.79], [2.58, 1.62, 1.0], [10.89, 5.32, 6.44], [9.75, 2.96, 3.11], [4.3, 8.31, 6.32], [3.95, 5.15, 8.72], [4.31, 2.99, 6.76], [11.06, 0.27, 4.61], [5.42, 2.44, 1.48], [8.21, 0.24, 6.31], [2.59, 10.65, 2.98], [5.23, 5.06, 3.12], [1.86, 9.51, 0.41], [1.21, 3.09, 5.44], [5.82, 5.52, 6.22], [5.05, 1.64, 9.88], [2.85, 5.65, 5.62], [0.36, 5.92, 3.68], [8.35, 5.15, 4.36]], "Si": [[7.69, 8.47, 5.02], [5.62, 5.52, 9.72], [3.0, 2.24, 5.64], [9.64, 2.88, 10.1], [6.56, 2.3, 11.06], [1.07, 1.22, 0.1], [4.21, 8.02, 9.81], [6.53, 5.77, 4.39], [2.55, 7.46, 6.19], [6.52, 0.77, 5.25], [11.01, 3.47, 6.79], [2.68, 6.53, 9.2], [9.08, 5.23, 6.12], [8.94, 7.54, 6.97], [4.11, 10.17, 7.03], [5.77, 7.31, 7.15], [8.43, 3.26, 4.52], [2.77, 4.27, 9.94], [2.72, 8.86, 3.47], [8.45, 1.84, 7.39], [0.54, 8.7, 8.25], [4.05, 4.85, 6.87], [11.0, 9.76, 0.87], [9.46, 1.83, 1.42], [5.26, 3.14, 3.25], [6.94, 8.46, 9.98], [5.16, 10.87, 10.01], [5.41, 6.06, 1.2], [7.06, 10.29, 7.48], [6.04, 0.59, 1.9], [0.86, 0.29, 2.98], [0.18, 6.09, 8.05], [10.72, 0.05, 8.88], [3.09, 10.78, 1.23], [0.17, 2.21, 4.15], [7.1, 7.57, 2.12], [9.78, 5.15, 3.04], [5.27, 1.87, 8.0], [2.24, 2.61, 2.63], [7.36, 3.79, 9.41], [3.71, 5.93, 3.91], [2.49, 7.88, 1.31], [6.12, 3.59, 6.32], [9.24, 8.07, 10.14], [8.38, 0.02, 10.28], [11.02, 7.93, 3.98], [1.82, 5.79, 2.44], [5.64, 8.82, 0.92], [4.7, 8.09, 4.42], [0.53, 3.91, 9.09], [9.81, 10.39, 5.78], [3.99, 2.48, 0.15], [2.02, 10.01, 9.67], [1.29, 10.45, 5.73], [1.14, 5.04, 5.19], [3.89, 0.39, 4.07], [9.43, 7.25, 1.47]]}}, "density": {"method": "It's an input.", "g_per_cm3": 2.59}, "pressure": {"method": "The static pressure at that density, in r²SCAN+rVV10 by our DFT code.", "known_error": "It was within 1.5 GPa of VASP's in 19 films. It depends on the quench, and isn't a prediction of a deposited film's stress.", "gpa": -9.0}, "thermal_conductivity": {"method": "Calculated by the harmonic theory of Allen and Feldman, in r²SCAN+rVV10 without spin, by our plane-wave PAW DFT code. That relaxed the cell's atoms again at its volume, to 0.003 eV/Å, and found its force constants by perturbation theory, at 500 eV and the k-point (¼, ¼, ¼). They were interpolated to 4×4×4 wavevectors, with the long-ranged forces of the Born charges. A mode's diffusivity sums its couplings to the others by the heat flux, and we gave that sum's delta function a Gaussian's standard deviation of 1.5 meV, which is four spacings of the lower half of the modes. The modes have Bose–Einstein statistics, and the structure is frozen at every temperature. Anharmonicity, the long free paths of sound waves, any electrons' heat and a film's interfaces are left out.", "known_error": "It failed its check, and can read far too low. For 17 films of silicon nitride, silicon and carbon at room temperature, it gave a median 0.7 of the measured value, and 0.4 to 1.0 for eight in ten. It told them apart no better than one constant does. Hydrogenated silicon came out at a third of the measured value, and a bulk diamond-like carbon at under a tenth. Three carbon films read 0.8 to 1.5 at room temperature, and 0.4 to 0.9 at 100 K.", "cautions": ["Some of these results are doubtful; see the notes after them."], "at_300_k_w_per_m_k": 1.08, "along_x_y_and_z_at_300_k_w_per_m_k": [1.24, 0.938, 1.07], "by_temperature_w_per_m_k": {"100 K": 0.461, "150 K": 0.712, "200 K": 0.884, "250 K": 1.0, "300 K": 1.08, "400 K": 1.18, "500 K": 1.23, "600 K": 1.26}, "notes_on_the_results": {"cautions": ["In this cell, halving or doubling the Gaussian changes the value at 100 K by 21%."]}}, "dielectric_response": {"method": "Perturbation theory in r²SCAN+rVV10 by our DFT code, on a shifted 2×2×2 mesh, with the ions' part from the harmonic modes at Γ. One soft mode can dominate that part in a cell.", "known_error": "These weren't checked against measurements, and defect levels in a quenched cell's gap can inflate them. In 16 cells the electronic constant was a median 7% above that of a method in VASP, and the static one 11%.", "electronic_dielectric_constant": 10.1, "static_dielectric_constant": 14.9, "mean_born_charges_e": {"C": -2.94, "Si": 2.22}}, "run_times": ["r²SCAN+rVV10 relaxation, perturbation theory with a field and Allen–Feldman sums in our DFT code (100 atoms): 619 s on 16 vCPUs (AMD EPYC)."]}